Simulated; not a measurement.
{"material": "Pm-3n Nb₃Au(100) on Cmcm ZrSi(010)", "family": "joints between two conductors", "design": {"substrate": "ZrSi", "film": "Nb3Au", "fit": 1}, "method": "One abrupt interface between two stoichiometric slabs in vacuum, at 0 K, with the film strained to the substrate. Indices are on the axes of each space group's standard setting. Each crystal was relaxed beforehand in r²SCAN+rVV10 in VASP. The learned potential PET-MAD ranked its faces and endings, and with D3 chose the arrangement, and but for magnetic metals and some other magnets set the film's thinning and inner displacements and each slab's far face, which DFT holds as they are. r²SCAN+rVV10 in our DFT code (PAW, 480 eV, dipole correction) relaxed up to 6 Å on each side of the interface, and the same atoms of each slab alone, for up to three pairs of endings. The values are those of the pair with the highest work of separation less the cost of its two cuts, which is the potential's less what the bare slabs gain in DFT.", "check_against_measurements": {"summary": "The works were compared with published values for 30 pairs. The 6 pairs of solid elements, whose values rest on estimated surface energies, were 0.27 J/m² off (root mean square), but the 24 of a metal on a carbide, nitride or boride, mostly measured as liquid drops and then raised by 28% (the median by which the solid metals' calculated surface energies exceed their liquids' measured surface tensions), were 1.3 J/m² too high on average, and their differences hardly beat predicting none (1.15 against 1.26 J/m²). The work functions of 41 faces, nearly all of elements, were 0.31 eV off, and 0.11 eV too low on average. Works between other compounds, and the distance, are unchecked. About a fifth of the library was added after this comparison: most of its magnets, ordered alloys and semimetals, every crystal of over 24 atoms, and those with Pr, Nd or a noble gas.", "properties": {"work of separation": {"bar": "missed, with an error in a change of 1.18 J/m², against a bar of 0.45 and 1.44 for predicting no change", "least_change_taken_as_resolved": "1.45 J/m²"}, "contact potential": {"bar": "missed, with an error in a change of 0.41 eV, against a bar of 0.30 and 0.82 for predicting no change", "least_change_taken_as_resolved": "0.45 eV"}}}, "warnings": ["Nothing tests how far the two crystals would react in time, or whether this interface could be grown. Other faces, endings or oxygen contents can give very different values."], "substrate": {"formula": "ZrSi", "space_group": "Cmcm", "lattice_lengths_A": [3.763, 9.933, 3.751], "face": "(010)", "cells_in_the_ending": 1, "outer_planes_before_relaxing": "Si, Zr at 0.7 Å, Zr at 2.7 Å", "on_the_relaxed_bare_face": "each element's outermost atom lies at a depth of 0.0 Å for Si and 0.6 Å for Zr", "bare_work_function_eV": 4.55}, "film": {"formula": "Nb3Au", "space_group": "Pm-3n", "lattice_lengths_A": [5.203, 5.203, 5.203], "face": "(100)", "cells_in_the_ending": 1, "outer_planes_before_relaxing": "Nb₂Au, Nb at 1.3 Å, Nb₂Au at 2.6 Å", "on_the_relaxed_bare_face": "each element's outermost atom lies at a depth of 0.0 Å for Au and 0.1 Å for Nb", "note": "The lattice lengths are the unstrained crystal's, and the bare levels the strained film's.", "bare_work_function_eV": 4.5}, "fit": "1 cell of Nb₃Au(100) on 2 of ZrSi(010), with [001] along [101], in 28.2 Å² and 44 atoms; the film is strained by +2.3% and +1.9% in the plane and −1.2% along its normal", "values": {"work_of_separation_J_per_m2": 4.04, "shortest_distance_across_A": 2.48, "contact_potential_eV": -0.05}, "standard_errors": {}, "definitions": {"work_of_separation_J_per_m2": "The energy to part the interface into two relaxed slabs, with the film still strained.", "shortest_distance_across_A": "The shortest distance between an atom of the substrate and one of the film.", "contact_potential_eV": "The film's work function less the substrate's, on the bare faces that join."}, "search": ["the learned potential PET-MAD, with D3's dispersion, relaxed 32 placings of 2 pairs of endings, and has a work of separation of 4.29 J/m² for this one", "ZrSi ends, before relaxing and in one cell of its face, in Si, Zr at 0.7 Å, Zr at 2.7 Å", "Nb₃Au ends, before relaxing and in one cell of its face, in Nb₂Au, Nb at 1.3 Å, Nb₂Au at 2.6 Å"], "other_endings": ["in the same DFT with Nb₃Au ending in Nb, Nb₂Au at 1.3 Å, Nb at 2.6 Å, which ranks 0.41 J/m² behind: contact potential −0.58 eV and work of separation 3.64 J/m², with a bare work function of 3.97 eV for Nb₃Au and Nb–Si nearest across (its joined cell's furthest atom, of Nb, moved 0.36 Å)"], "bonding": "shortest distance across 2.48 Å (Au–Si, the film's atom first); contacts within 1.17 times their covalent radii and 0.7 Å of both atoms' shortest: Au–Si 3.5 per nm² at 2.48 Å, Nb–Si 17.7 per nm² at 2.65–3.12 Å, Au–Zr 3.5 per nm² at 2.90 Å, Nb–Zr 14.2 per nm² at 3.11–3.28 Å", "structure": {"cell_A": [[3.751, 3.763, 0.0], [-3.751, 3.763, 0.0], [0.0, 0.0, 40.32]], "symbols": "Si Zr Zr Si Si Zr Zr Si Si Zr Zr Si Si Zr Zr Si Si Zr Zr Si Si Zr Zr Si Nb Nb Nb Au Nb Nb Nb Au Nb Nb Nb Au Nb Nb Nb Au Nb Nb Nb Au", "substrate_atoms": 24, "positions_from_the_learned_potential_A": [[-2.81, 3.76, 6.96], [-0.94, 5.64, 7.48], [-2.81, 3.76, 9.66], [-0.94, 5.65, 10.26], [0.94, 1.88, 11.82], [-0.94, 3.76, 12.5], [0.94, 1.88, 14.57], [-0.94, 3.76, 15.25], [-2.81, 3.76, 16.8], [-0.94, 5.65, 17.42], [-2.79, 3.75, 19.58], [-0.9, 5.62, 20.12], [0.94, 3.76, 6.96], [-0.94, 1.88, 7.48], [0.94, 3.76, 9.66], [-0.94, 1.88, 10.26], [0.94, 5.64, 11.82], [2.81, 3.76, 12.5], [0.94, 5.64, 14.57], [2.81, 3.76, 15.25], [0.93, 3.77, 16.77], [-0.93, 1.88, 17.48], [0.92, 3.78, 19.48], [-0.92, 1.87, 20.35], [-0.1, 1.05, 33.36], [0.88, 5.78, 32.17], [-1.05, 3.86, 32.17], [1.79, 2.93, 32.35], [-0.09, 1.05, 30.96], [-1.02, 5.75, 29.72], [0.84, 3.89, 29.72], [-1.96, 2.94, 29.66], [-0.09, 1.07, 28.4], [0.85, 5.76, 27.12], [-1.02, 3.89, 27.12], [1.79, 2.94, 27.11], [-0.08, 1.05, 25.76], [-1.0, 5.75, 24.61], [0.88, 3.87, 24.54], [-1.95, 2.93, 24.6], [-0.07, 1.02, 23.08], [0.88, 5.71, 22.13], [-0.99, 3.83, 22.13], [1.82, 2.89, 22.1]], "relaxed_positions_A": [[-2.81, 3.76, 6.96], [-0.94, 5.64, 7.48], [-2.81, 3.76, 9.66], [-0.94, 5.65, 10.26], [0.94, 1.88, 11.82], [-0.94, 3.76, 12.5], [0.94, 1.88, 14.57], [-0.94, 3.76, 15.25], [-2.81, 3.76, 16.82], [-0.94, 5.64, 17.44], [-2.8, 3.74, 19.6], [-0.91, 5.61, 20.15], [0.94, 3.76, 6.96], [-0.94, 1.88, 7.48], [0.94, 3.76, 9.66], [-0.94, 1.88, 10.26], [0.94, 5.64, 11.82], [2.81, 3.76, 12.5], [0.94, 5.64, 14.57], [2.81, 3.76, 15.25], [0.94, 3.76, 16.8], [-0.93, 1.88, 17.5], [0.91, 3.77, 19.52], [-0.93, 1.87, 20.37], [-0.14, 1.1, 33.42], [0.83, 5.84, 32.24], [-1.09, 3.91, 32.24], [1.74, 2.98, 32.42], [-0.13, 1.1, 31.03], [-1.06, 5.81, 29.79], [0.8, 3.95, 29.79], [-2.01, 3.0, 29.73], [-0.13, 1.12, 28.47], [0.81, 5.81, 27.18], [-1.06, 3.95, 27.18], [1.74, 3.0, 27.18], [-0.09, 1.08, 25.88], [-1.03, 5.77, 24.69], [0.84, 3.9, 24.59], [-1.96, 2.95, 24.66], [-0.03, 1.05, 23.24], [0.87, 5.74, 22.15], [-1.01, 3.85, 22.14], [1.86, 2.94, 22.14]], "largest_force_eV_per_A": 0.053}, "run_times": ["structure search with the learned potential PET-MAD and D3 (44 atoms): 88 s on 16 vCPUs (Intel Xeon).", "r²SCAN+rVV10 relaxation of a slab in our DFT code, 5 runs (20 to 44 atoms): 42 to 96 s each on 16 vCPUs (AMD EPYC).", "r²SCAN+rVV10 single point of a slab in our DFT code, 5 runs (20 to 44 atoms): 20 to 110 s each on 16 vCPUs (AMD EPYC, Intel Xeon)."]}